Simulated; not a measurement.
{"material": "amorphous SiO₂/largely crystalline HfO₂ with an oxide layer of Ca, at 3.6×10¹⁴ cations/cm²", "family": "thinner and thicker dipole layers between amorphous silica and largely crystalline hafnia", "design": {"dopant": "Ca", "codopant": null, "share": 50, "cations": 4}, "added_cations_1e14_per_cm2": {"Ca": 3.63}, "method": "Learned potentials made this structure. NEP89 quenched the two films, and PET-MAD relaxed them, and then, with every mass set to 25 u, melted the middle of the stack at 5000 K, held it at 3200 K for 4.5 ps, cooled it to 1400 K in 9 ps and then to 100 K, and relaxed it. r²SCAN at 500 eV (PAW, Γ point, dipole correction) then relaxed it for up to 12 steps, towards 0.12 eV/Å. Atoms tagged 0 stayed where the potentials put them, and those tagged 2 moved as one body. The undoped stacks' and crystalline oxides' values were calculated beforehand in the DFT code, with the same PAW files. A threshold shift is the vacuum step of a blank, which is the same stack with a layer of HfO₂, less this stack's. The blank's layer has as many cations as this one. What HSE06 adds to the blank is taken from a blank with eight. No cell was tested for whether bonds still join the silica to the hafnia.", "check_against_measurements": "At this dose the method failed its check. With La, Al and Y, mean shifts from the blank were 0.165 V off, where predicting no shift gives 0.166, though the three came out in the measured order. From the stack with no layer, which wasn't the check's zero, they were 0.05 V off. The measured values were interpolated or scaled from other doses, and the other elements and quantities are unchecked at this one. No measured shift was compared for Ca.", "limits": "There is no silicon channel, gate metal or fixed charge, and the layer was put at the interface by hand. The potentials have no explicit long-range electrostatics. PET-MAD's energies favour large dipoles more than r²SCAN's do, so it probably exaggerates differences between layers. The slab's free faces can set its gap. The melt's height is fixed by an assumed volume for each oxide, which the added thickness mostly repeats.", "note": "This is one small glass. Its step scatters from glass to glass by 0.6 to 1.2 V, depending on the layer, so only the mean of many is a prediction. A state's shares are as the DFT code divides it among the atoms, and another division would give other shares.", "zero_of_the_shifts": "The blank only adds HfO₂ to HfO₂, which should shift nothing, yet its vacuum step lies 0.21 ± 0.05 V from that of the stack with no layer, for an unknown cause. So the zero of these shifts is unsure by about that much, and those from the blank were mostly more negative than the measured ones.", "threshold_shift_of_all_cells_V": {"mean": -0.455, "standard_error": 0.08, "cells": 128, "mean_from_the_stack_with_no_layer": -0.241}, "r2SCAN": {"vacuum_step_hafnia_less_silica_eV": -2.176, "slab_gap_eV": 3.72, "highest_filled_state_shares": {"Si": 0.05, "O": 0.93, "Hf": 0.0, "Ca": 0.02}, "lowest_empty_state_shares": {"Si": 0.0, "O": 0.39, "Hf": 0.61, "Ca": 0.0}, "threshold_shift_V": 0.204, "largest_force_left_eV_per_angstrom": 0.509, "dopants": {"Ca": {"effective_coordination_number": 3.86, "oxygen_bond_angstrom": 2.29, "share_of_its_oxygens_on_Si": 1.0, "share_of_its_oxygens_on_Hf": 0.3}}, "Si_O_Si_bridges": 38, "oxygens_on_one_Si": 20, "O_O_bonds": 0}, "structure_from_the_learned_potentials": {"cell_angstrom": [10.5, 10.5, 28.0], "elements": "Si O O O O O Si Si Si O O Si O O O O Si O Si O O Si Si O O O Si O O Si O O Si Si O Si O Si O O Si Si Si O O O O O Si O O O O O O O O O Si O O O Si O Si O Si O O O Si O Hf Hf Hf O O O O O O O O O O O O Hf Hf Hf O O Hf Hf Hf O Hf Hf O Hf Hf O O O O O Hf O O O Hf Hf O Hf O O O Hf O Hf O O O O O O O O Hf O O O O O O Hf Hf Hf O Hf O O O O O Ca O Ca Ca Ca O O", "tags": "11100010111010010101100000010100011110001100100101010010101101101001010122221122211221111112112221212121112211112111221221111222221221212221112211111111", "positions_angstrom": [[0.222, 4.542, 10.66], [9.32, 5.141, 9.997], [5.207, 9.614, 10.628], [1.648, 9.165, 5.871], [3.771, 7.743, 5.493], [7.476, 1.032, 6.134], [2.445, 1.764, 13.691], [8.667, 5.42, 8.547], [6.491, 4.557, 12.299], [5.046, 7.813, 12.592], [6.466, 3.888, 10.809], [5.131, 8.196, 6.28], [8.145, 0.19, 17.673], [7.151, 5.95, 8.427], [3.136, 3.356, 7.436], [5.998, 6.565, 14.821], [9.757, 3.975, 6.525], [9.601, 6.984, 15.063], [4.71, 3.02, 7.408], [3.361, 3.099, 13.713], [1.513, 4.325, 9.632], [0.182, 9.459, 6.487], [2.316, 7.725, 6.189], [6.136, 0.165, 8.156], [9.752, 8.157, 6.15], [8.655, 4.036, 7.713], [6.038, 0.501, 6.597], [2.832, 9.045, 12.053], [9.465, 2.635, 5.72], [0.29, 2.61, 15.495], [4.958, 1.707, 6.47], [1.26, 6.576, 5.77], [10.224, 6.617, 6.335], [4.176, 8.592, 11.353], [4.508, 4.938, 16.525], [5.804, 2.462, 10.393], [0.553, 5.56, 11.848], [5.891, 5.716, 7.438], [1.317, 1.88, 8.738], [0.708, 3.971, 7.242], [6.511, 10.221, 9.69], [10.467, 1.546, 11.735], [0.189, 0.71, 8.897], [9.818, 6.382, 7.906], [0.864, 8.687, 14.057], [0.458, 9.828, 8.063], [9.933, 0.17, 5.771], [6.84, 1.217, 10.296], [9.016, 1.282, 6.488], [9.744, 4.88, 18.434], [6.062, 6.858, 6.264], [0.014, 0.474, 10.479], [9.345, 1.273, 8.108], [4.539, 5.926, 8.33], [3.653, 7.533, 10.191], [2.402, 7.455, 7.8], [9.233, 1.058, 12.659], [9.585, 5.311, 5.597], [9.6, 0.892, 17.746], [1.424, 1.496, 12.461], [4.741, 8.423, 7.851], [3.379, 6.644, 14.446], [9.786, 8.404, 14.191], [5.104, 2.772, 8.953], [4.852, 6.504, 13.688], [5.697, 9.625, 5.774], [1.774, 3.389, 8.307], [8.941, 9.708, 14.742], [5.662, 4.224, 6.839], [4.598, 2.246, 16.719], [3.788, 7.325, 8.606], [7.636, 9.141, 9.892], [4.403, 4.663, 22.067], [7.903, 9.916, 22.085], [6.152, 1.999, 20.97], [7.903, 0.884, 20.693], [2.724, 7.453, 18.96], [7.937, 5.184, 16.678], [6.154, 8.621, 22.454], [4.404, 3.41, 20.482], [7.906, 8.665, 20.5], [7.712, 2.564, 16.71], [4.863, 2.028, 11.644], [6.15, 5.811, 22.5], [6.149, 0.565, 22.506], [4.367, 7.54, 16.809], [9.685, 2.21, 18.725], [2.962, 6.199, 16.475], [4.265, 8.773, 18.4], [6.163, 6.221, 16.834], [6.106, 7.504, 18.83], [4.403, 0.883, 20.685], [9.466, 6.479, 17.03], [1.06, 3.781, 18.454], [4.402, 9.918, 22.082], [0.902, 0.884, 20.686], [0.902, 4.665, 22.072], [7.884, 3.78, 18.259], [4.405, 8.663, 20.499], [6.244, 1.246, 16.986], [7.901, 4.663, 22.071], [9.325, 7.966, 12.694], [2.652, 0.567, 22.503], [2.619, 4.924, 18.118], [5.843, 9.936, 17.912], [1.543, 1.741, 15.024], [2.654, 7.253, 20.979], [9.649, 3.371, 22.446], [9.933, 1.366, 16.214], [9.694, 3.019, 14.398], [4.367, 3.553, 18.195], [1.131, 8.591, 18.343], [9.656, 8.624, 22.456], [7.638, 8.848, 18.419], [7.594, 5.698, 12.326], [3.627, 0.64, 13.876], [7.903, 6.139, 20.687], [9.652, 2.002, 20.974], [1.047, 7.062, 16.934], [9.654, 7.254, 20.98], [2.654, 5.812, 22.5], [2.594, 2.452, 18.837], [9.568, 7.726, 18.718], [6.525, 1.003, 14.811], [0.083, 10.262, 18.219], [2.654, 3.372, 22.438], [0.898, 3.411, 20.488], [9.654, 0.567, 22.507], [2.653, 2.0, 20.969], [7.902, 3.412, 20.485], [6.123, 4.776, 18.416], [9.652, 5.812, 22.5], [0.904, 6.136, 20.686], [2.688, 9.652, 17.652], [0.903, 8.662, 20.498], [8.53, 1.142, 14.484], [0.902, 9.918, 22.081], [6.153, 7.254, 20.979], [6.151, 3.369, 22.439], [5.1, 2.135, 13.581], [6.169, 2.241, 18.828], [5.031, 5.225, 12.702], [4.404, 6.136, 20.682], [2.653, 8.624, 22.452], [6.721, 3.352, 13.389], [7.413, 7.847, 11.644], [7.763, 7.695, 16.864], [0.924, 7.855, 11.8], [2.948, 9.064, 14.31], [9.4, 5.28, 13.468], [10.258, 3.068, 11.212], [0.744, 3.798, 16.447]]}, "structure_after_r2SCAN": {"cell_angstrom": [10.5, 10.5, 28.0], "elements": "Si O O O O O Si Si Si O O Si O O O O Si O Si O O Si Si O O O Si O O Si O O Si Si O Si O Si O O Si Si Si O O O O O Si O O O O O O O O O Si O O O Si O Si O Si O O O Si O Hf Hf Hf O O O O O O O O O O O O Hf Hf Hf O O Hf Hf Hf O Hf Hf O Hf Hf O O O O O Hf O O O Hf Hf O Hf O O O Hf O Hf O O O O O O O O Hf O O O O O O Hf Hf Hf O Hf O O O O O Ca O Ca Ca Ca O O", "tags": "11100010111010010101100000010100011110001100100101010010101101101001010122221122211221111112112221212121112211112111221221111222221221212221112211111111", "positions_angstrom": [[0.324, 4.704, 10.582], [9.344, 5.184, 9.991], [5.399, 9.521, 10.598], [1.648, 9.165, 5.871], [3.771, 7.743, 5.493], [7.476, 1.032, 6.134], [2.337, 2.031, 13.625], [8.667, 5.42, 8.547], [6.745, 4.543, 12.264], [5.16, 7.532, 12.272], [6.595, 3.941, 10.76], [5.131, 8.196, 6.28], [8.022, 0.717, 17.513], [7.151, 5.95, 8.427], [3.136, 3.356, 7.436], [5.957, 6.865, 14.67], [9.757, 3.975, 6.525], [9.511, 7.499, 14.883], [4.71, 3.02, 7.408], [3.088, 3.445, 13.49], [1.598, 4.426, 9.559], [0.182, 9.459, 6.487], [2.316, 7.725, 6.189], [6.136, 0.165, 8.156], [9.752, 8.157, 6.15], [8.655, 4.036, 7.713], [6.038, 0.501, 6.597], [3.098, 9.177, 12.148], [9.465, 2.635, 5.72], [0.217, 3.031, 15.264], [4.958, 1.707, 6.47], [1.26, 6.576, 5.77], [10.224, 6.617, 6.335], [4.29, 8.576, 11.302], [4.396, 5.401, 16.354], [5.829, 2.535, 10.391], [0.666, 5.819, 11.682], [5.891, 5.716, 7.438], [1.317, 1.88, 8.738], [0.708, 3.971, 7.242], [6.614, 10.275, 9.655], [10.479, 1.69, 11.635], [0.189, 0.71, 8.897], [9.818, 6.382, 7.906], [0.863, 9.105, 13.913], [0.458, 9.828, 8.063], [9.933, 0.17, 5.771], [6.818, 1.258, 10.319], [9.016, 1.282, 6.488], [9.656, 5.402, 18.187], [6.062, 6.858, 6.264], [0.05, 0.5, 10.481], [9.345, 1.273, 8.108], [4.539, 5.926, 8.33], [3.548, 7.644, 10.156], [2.402, 7.455, 7.8], [9.126, 1.393, 12.43], [9.585, 5.311, 5.597], [9.475, 1.416, 17.505], [1.37, 1.498, 12.448], [4.741, 8.423, 7.851], [3.354, 6.743, 14.174], [9.754, 8.899, 13.974], [5.104, 2.772, 8.953], [4.871, 6.495, 13.553], [5.697, 9.625, 5.774], [1.774, 3.389, 8.307], [8.893, 10.199, 14.471], [5.662, 4.224, 6.839], [4.524, 2.792, 16.372], [3.788, 7.325, 8.606], [7.816, 9.273, 9.766], [4.256, 5.245, 21.816], [7.756, 10.497, 21.834], [6.006, 2.58, 20.719], [7.756, 1.465, 20.442], [2.578, 8.028, 18.73], [7.822, 5.702, 16.497], [6.007, 9.203, 22.204], [4.257, 3.992, 20.231], [7.76, 9.247, 20.249], [7.557, 3.098, 16.483], [4.9, 2.266, 11.698], [6.004, 6.392, 22.249], [6.002, 1.146, 22.255], [4.177, 8.005, 16.493], [9.547, 2.738, 18.481], [2.815, 6.584, 16.19], [4.116, 9.256, 18.101], [6.039, 6.71, 16.671], [5.933, 8.028, 18.572], [4.256, 1.464, 20.434], [9.335, 7.015, 16.81], [0.942, 4.31, 18.2], [4.255, 10.499, 21.831], [0.755, 1.466, 20.435], [0.756, 5.246, 21.822], [7.769, 4.301, 18.019], [4.258, 9.244, 20.248], [6.128, 1.733, 16.748], [7.754, 5.244, 21.82], [9.406, 8.287, 12.493], [2.506, 1.149, 22.252], [2.497, 5.452, 17.911], [5.696, 10.435, 17.666], [1.443, 2.055, 14.965], [2.507, 7.835, 20.728], [9.502, 3.953, 22.195], [9.72, 1.908, 15.972], [9.726, 3.462, 14.086], [4.258, 4.028, 17.95], [1.001, 9.115, 18.053], [9.509, 9.205, 22.205], [7.482, 9.373, 18.164], [7.699, 5.793, 12.304], [3.619, 1.05, 13.917], [7.756, 6.72, 20.436], [9.505, 2.583, 20.723], [0.944, 7.534, 16.711], [9.507, 7.836, 20.73], [2.508, 6.393, 22.249], [2.478, 2.969, 18.584], [9.438, 8.298, 18.464], [6.365, 1.339, 14.728], [0.03, 10.833, 17.923], [2.507, 3.953, 22.187], [0.751, 3.993, 20.238], [9.507, 1.148, 22.256], [2.506, 2.582, 20.718], [7.755, 3.993, 20.234], [6.003, 5.291, 18.22], [9.506, 6.393, 22.25], [0.757, 6.718, 20.435], [2.568, 10.087, 17.234], [0.756, 9.243, 20.248], [8.346, 1.706, 14.176], [0.756, 10.5, 21.83], [6.006, 7.835, 20.728], [6.005, 3.951, 22.188], [4.944, 2.634, 13.623], [5.983, 2.766, 18.591], [5.24, 4.975, 12.938], [4.257, 6.718, 20.431], [2.506, 9.205, 22.202], [7.025, 3.277, 13.276], [7.507, 7.925, 11.437], [7.612, 8.206, 16.631], [1.064, 8.205, 11.695], [2.951, 9.465, 14.373], [9.613, 5.751, 13.34], [10.451, 3.208, 11.113], [0.683, 4.261, 16.177]]}, "run_times": ["melt and quench of 2 cells with the learned potential PET-MAD, 64 runs (152 atoms): 1,801 to 5,402 s each on 4 vCPUs (AMD EPYC, Intel Xeon).", "r²SCAN relaxation, 128 runs (152 atoms): 85 to 883 s each on 16 vCPUs (AMD EPYC, Intel Xeon).", "HSE06 single point, 4 runs (152 atoms): 352 to 643 s each on 16 vCPUs (AMD EPYC, Intel Xeon)."]}